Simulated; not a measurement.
{"compound": "Sn(C12H28NP2Te2)2", "formula": "C24H56N2P4SnTe4", "g_per_mol": 1125.7, "ligands_with_charges_guessed_from_their_bond_lengths": {"C12H28NP2Te2": "CC(C)P(=[Te])(N=P([Te-])(C(C)C)C(C)C)C(C)C, bound 1 by 1 Te, 1 by 2 Te"}, "crystal": "The start is a measured structure (at 173 K, Jamie S. Ritch et al., 2010, doi:10.1021/ic9021728; COD 4314721). As it's used here, it's in C2/c and is made of molecules, with 4 C24H56N2P4SnTe4 in a primitive cell.", "method": "Plane-wave PAW DFT in VASP 6.6.1, at 520 eV, without spin–orbit coupling. rev-vdW-DF2 relaxed the crystal, with its cell and in its starting symmetry unless a mode at Γ proved clearly unstable, and the free molecule. r²SCAN-D4, r²SCAN+rVV10 and, in all but the dearest crystals, PBE0-D4 are single points on those structures. The compound is taken to stay this crystal and to evaporate whole: melting, other crystal forms, the loss of a ligand and decomposition weren't calculated, so a value doesn't show that it can be sublimed. Each molecule is in a cube that keeps it over 9 Å from its images, with a dipole correction. The crystal's k-mesh is 2×1×1 for its energies, in a primitive cell of 9.7×18.2×22.9 Å, and repeats over at least 10.5 Å for its relaxation. PBE0's exact exchange is cut off at 7 Å in both phases. No larger or smaller molecule was tried in the vapour. Its vibrations weren't calculated, so it has no vapour pressure, and the crystal's stability is untested.", "known_errors": ["In a check against measurements, rev-vdW-DF2 met our marks for enthalpies and temperatures, but missed our mark for changes between like compounds. They're mostly halides, carbonyls, cyclopentadienyls and β-diketonates, with no amide or alkoxide. Some vibrations, single points and gases' shapes were redone after its first scores.", "On 69 measured crystals the enthalpy's mean error was 13% in rev-vdW-DF2, 13% in r²SCAN-D4, 19% in r²SCAN+rVV10 and 11% in PBE0-D4, with biases of +8%, +3%, +17% and +3%. Part of that is the measurements', as two of one compound differ by 13% on average, in the 39 that have several. In rev-vdW-DF2 the change between 92 like pairs was off by 14 kJ/mol (81% of its mean size), with the right sign in 40 of the 53 changes of 10 kJ/mol or more.", "On 29, the kelvins at which a measured pressure is reached were off by 8%, 12%, 8% and 12%, in that order of methods, and the pressures by a mean 1.0, 1.6, 1.0 and 1.7 powers of ten. For the 16 metal-organics, hypothetical packings included, log10 of the calculated pressure over the measured one averaged +1.2, +1.9, +0.1 and +2.4, and 9 M(acac)3's entropies of sublimation were 12 to 20% too high, which r²SCAN+rVV10's high enthalpies offset.", "Hypothetical packings were off by 24% in 25 enthalpies and 15% in 6 temperatures, in rev-vdW-DF2. The worst temperature, ZrBr4's, was off by -44%.", "A second DFT program, our DFT code, repeated 44 early crystals' static energies on the same structures. It differed by a mean 1.5% in r²SCAN+rVV10, but was always lower in rev-vdW-DF2: by 4 to 7% for compounds with carbon, and by up to 18% for halides.", "In small crystals, 680 eV (six tested) or finer grids (five) moved the static energies by 0.6% at most. Another 3 Å on the least vacuum and the mesh's least repeat (eleven) moved them by up to 0.3%, or 2% in SbI3. A larger cell for the vibrations moved six crystals' entropies by up to 1.6%, and their lowest optical modes by up to 7%, but in 39 whose first cell had forces of over 0.04 eV/Å it moved the entropy by up to 6%, and in 17 of those a low mode by 10 to 58%. ", "For a random 30 early molecules of over 35 atoms, a longer search of the gas's shapes, from another seed, gained at most 0.6 kJ/mol (0.3% of the static energy). "], "spin": {"net_unpaired_electrons": "0", "about": "No other spin of the crystal's own molecule was calculated."}, "sublimation": [{"change": "Sn(C12H28NP2Te2)2, crystal → Sn(C12H28NP2Te2)2, gas", "static_energy_kJ_per_mol": {"rev-vdW-DF2": 226.5, "r²SCAN-D4": 192.4, "r²SCAN+rVV10": 223.8, "PBE0-D4": 198.9, "range": "34.1 kJ/mol, 16% of their mean size"}, "enthalpy_at_298_K_kJ_per_mol_guessed_as_2RT_less": {"rev-vdW-DF2": 221.6, "r²SCAN-D4": 187.4, "r²SCAN+rVV10": 218.8, "PBE0-D4": 193.9, "range": "34.2 kJ/mol, 17% of their mean size"}}], "parts_of_the_first_static_energy_kJ_per_mol": {"parting_the_rigid_molecules_in_rev-vdW-DF2": 256.6, "their_relaxing_in_the_gas_in_rev-vdW-DF2": -30.1, "the_D4_term_of_r²SCAN-D4": 141.4, "the_D4_term_of_PBE0-D4": 232.4}, "in_rev-vdW-DF2": {"mean_bonds_Å": {"measured": {"Sn–Te": 3.006}, "relaxed_crystal": {"Sn–Te": 3.039}, "gas": {"Sn–Te": 3.035}}, "crystal": {"density_g_per_cm3": 1.996, "short_contacts_between_molecules_Å": {"H···H": 2.1, "C···H": 2.71, "Te···H": 3.08, "Te···Sn": 3.56}, "space_group": "C2/c", "hall_symbol": "-C 2yc", "cell_Å_and_degrees": [35.089, 9.678, 25.903, 90.0, 121.579, 90.0], "fractional_sites": "Te 0.0462 0.7315 0.2191; Te 0.1589 0.5120 0.3864; Te 0.0882 0.6092 0.4872; Te 0.0969 0.9133 0.3591; Sn 0.0680 0.6288 0.3538; P 0.5996 0.1185 0.1979; P 0.1395 0.3916 0.2919; P 0.1417 0.7882 0.5508; P 0.1200 0.0206 0.4597; N 0.6241 0.9773 0.2311; N 0.1415 0.9319 0.5207; C 0.5505 0.2063 0.0759; C 0.0360 0.4647 0.0994; C 0.6701 0.2904 0.2779; C 0.6710 0.2042 0.1863; C 0.0962 0.1492 0.2308; C 0.0523 0.3122 0.2554; C 0.7062 0.6926 0.3582; C 0.7283 0.9027 0.3215; C 0.0863 0.9035 0.5853; C 0.1694 0.9188 0.6609; C 0.2049 0.5968 0.6311; C 0.2124 0.6771 0.5437; C 0.2063 0.0710 0.4880; C 0.1722 0.2489 0.5237; C 0.0580 0.2357 0.4016; C 0.0312 0.0246 0.4303; C 0.5707 0.0786 0.1161; C 0.6417 0.2518 0.2108; C 0.0987 0.2530 0.2771; C 0.6909 0.8003 0.3079; C 0.1313 0.8292 0.6125; C 0.1992 0.7175 0.5894; C 0.1635 0.1475 0.4731; C 0.0711 0.1201 0.4483; H 0.5365 0.1765 0.0282; H 0.5755 0.2879 0.0869; H 0.0232 0.7499 0.0800; H 0.0217 0.4353 0.0516; H 0.0086 0.5014 0.1051; H 0.0510 0.3720 0.1275; H 0.6909 0.2028 0.3054; H 0.6495 0.3229 0.2964; H 0.6926 0.3765 0.2835; H 0.6991 0.2768 0.2014; H 0.6525 0.1998 0.1364; H 0.6852 0.1011 0.2038; H 0.0698 0.0721 0.2201; H 0.0878 0.2026 0.1887; H 0.6276 0.5918 0.2477; H 0.0290 0.2259 0.2456; H 0.0396 0.3737 0.2138; H 0.0520 0.3786 0.2898; H 0.7365 0.6399 0.3653; H 0.6807 0.6132 0.3480; H 0.7149 0.7428 0.4012; H 0.7576 0.8459 0.3278; H 0.7387 0.9605 0.3636; H 0.7178 0.9773 0.2844; H 0.0801 0.9348 0.6212; H 0.0584 0.8372 0.5529; H 0.0862 0.9975 0.5614; H 0.1614 0.9512 0.6950; H 0.1733 0.0127 0.6400; H 0.2018 0.8645 0.6848; H 0.2392 0.5561 0.6528; H 0.1816 0.5124 0.6047; H 0.1989 0.6264 0.6674; H 0.2485 0.6545 0.5678; H 0.2053 0.7602 0.5108; H 0.1940 0.5838 0.5185; H 0.2322 0.1456 0.4944; H 0.2005 0.9986 0.4517; H 0.2197 0.0118 0.5304; H 0.1989 0.3213 0.5310; H 0.1835 0.1931 0.5664; H 0.1427 0.3117 0.5126; H 0.0290 0.2925 0.3967; H 0.0478 0.1916 0.3569; H 0.0851 0.3108 0.4141; H 0.0055 0.0808 0.4344; H 0.0405 0.9312 0.4587; H 0.0160 0.9905 0.3829; H 0.5979 0.0368 0.1107; H 0.6216 0.3425 0.1850; H 0.1114 0.2009 0.3212; H 0.6803 0.7486 0.2643; H 0.1298 0.7292 0.6322; H 0.2201 0.8061 0.6166; H 0.1505 0.2057 0.4303; H 0.0830 0.1655 0.4935"}, "gas": {"Sn(C12H28NP2Te2)2": {"search": "The learned potential OrbMol-v2 relaxed 64 shaken starts, with any groups turned, and no other isomer tried. DFT relaxed the shape that it has in the crystal's start, and the potential's lowest. The second ended lower, by 7.1 kJ/mol.", "ligand_atoms_at_bonding_distance": "Sn has 4 Te", "dipole_D": 2.65, "structure_Å": "Te -0.579 0.199 3.241; Te -1.337 1.503 -1.115; Te -0.647 -1.620 -2.829; Te 1.989 -0.818 0.875; Sn -0.893 -0.999 0.343; P -2.182 2.051 3.187; P -1.572 3.375 0.529; P 1.731 -1.779 -3.374; P 3.023 -2.433 -0.709; N -2.107 3.134 2.015; N 2.771 -2.313 -2.278; C -4.201 0.586 4.517; C -4.192 0.545 1.987; C -0.574 3.667 4.775; C -3.066 4.046 4.943; C -2.781 5.902 0.521; C -4.167 3.946 -0.276; C 0.470 4.849 -0.753; C 1.143 3.321 1.143; C 1.479 -4.381 -4.318; C 3.279 -2.969 -5.389; C 1.598 0.303 -5.273; C 2.307 0.909 -2.922; C 5.301 -0.854 -0.948; C 5.619 -3.345 -1.208; C 3.161 -4.483 1.235; C 1.115 -4.413 -0.250; C -3.908 1.376 3.240; C -1.955 3.005 4.760; C -2.768 4.567 -0.234; C 0.060 4.254 0.597; C 1.870 -2.976 -4.785; C 2.347 -0.155 -4.020; C 4.851 -2.238 -0.473; C 2.620 -4.157 -0.159; H -5.232 0.199 4.484; H -4.101 1.196 5.427; H -3.517 -0.274 4.603; H -5.263 0.289 1.943; H -3.619 -0.396 2.012; H -3.928 1.081 1.062; H -0.493 4.401 3.957; H 0.233 2.929 4.661; H -0.426 4.199 5.728; H -2.881 4.625 5.863; H -4.064 3.594 5.029; H -3.076 4.750 4.096; H -3.525 6.577 0.068; H -3.063 5.744 1.574; H -1.807 6.414 0.499; H -4.532 3.757 0.746; H -4.173 2.995 -0.829; H -4.868 4.638 -0.769; H 1.448 5.346 -0.654; H -0.248 5.593 -1.130; H 0.573 4.054 -1.510; H 2.073 3.888 1.310; H 1.358 2.512 0.425; H 0.850 2.850 2.094; H 1.511 -5.078 -5.171; H 0.465 -4.399 -3.892; H 2.187 -4.741 -3.554; H 4.028 -3.223 -4.623; H 3.550 -1.998 -5.829; H 3.342 -3.725 -6.188; H 2.002 1.271 -5.611; H 0.527 0.440 -5.052; H 1.689 -0.408 -6.108; H 2.810 1.825 -3.275; H 2.805 0.576 -1.999; H 1.268 1.167 -2.663; H 6.382 -0.735 -0.774; H 4.775 -0.047 -0.416; H 5.112 -0.739 -2.027; H 6.703 -3.185 -1.086; H 5.390 -3.320 -2.284; H 5.386 -4.350 -0.827; H 2.877 -5.513 1.508; H 2.728 -3.803 1.986; H 4.257 -4.411 1.296; H 0.910 -5.486 -0.098; H 0.695 -4.113 -1.221; H 0.581 -3.855 0.537; H -4.531 2.291 3.208; H -2.003 2.251 5.566; H -2.408 4.719 -1.268; H -0.121 5.066 1.328; H 1.134 -2.626 -5.531; H 3.403 -0.375 -4.270; H 5.017 -2.321 0.616; H 3.132 -4.779 -0.919"}}}, "run_times": ["r²SCAN single point on a molecule, to choose its spin, in VASP (91 atoms): 150 s on 32 vCPUs (AMD EPYC).", "rev-vdW-DF2 relaxation of a crystal and its cell in VASP (364 atoms): 4,746 s on 32 vCPUs (AMD EPYC).", "single points on a crystal, up to r²SCAN+rVV10, in VASP (364 atoms): 2,653 s on 32 vCPUs (AMD EPYC).", "single points on a crystal, up to PBE0, in VASP (364 atoms): 12,325 s on 32 vCPUs (AMD EPYC).", "rev-vdW-DF2 single point on a molecule in its crystal's shape, in VASP (91 atoms): 254 s on 32 vCPUs (AMD EPYC).", "a search of a molecule's shapes, with the learned potential OrbMol-v2 (91 atoms): 514 s on 8 vCPUs (AMD EPYC).", "rev-vdW-DF2 relaxation of a molecule in VASP, 2 runs (91 atoms): 807 to 2,297 s each on 32 vCPUs (AMD EPYC, Intel Xeon).", "single points on a molecule, up to r²SCAN+rVV10, in VASP (91 atoms): 846 s on 32 vCPUs (AMD EPYC).", "single points on a molecule, up to PBE0, in VASP (91 atoms): 2,049 s on 32 vCPUs (Intel Xeon)."]}